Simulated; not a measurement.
{"formula": "C2H2N4O3", "space_group": "P2_1/c", "property": "Bader charges", "method": {"name": "r²SCAN+rVV10, with Bader's analysis of the density", "program": "our DFT code", "known_error": "In our tests on over 100 crystals, our DFT code's and VASP's mean charges of an element differed by 0.01 e in the median, and by about 0.3 e at most, in perchlorates, where our DFT code's match a calculation with all the electrons."}, "notes": ["Sites are numbered by element in the order of the structure's list, and are given only where an element's atoms differ by 0.05 e or more.", "A Bader charge is not an oxidation state: in a salt it's usually smaller, and in an alloy it also counts how the atoms share the space.", "Our own script averages the atoms' charges, and gives any maximum of the density on a bond between two like atoms of a non-metal or metalloid to those atoms.", "The remaining notes are on the crystal's structure and ground state.", "In a crystal of molecules, the gap in r²SCAN+rVV10 was typically 35 to 45% narrower than by G₀W₀ in our tests."], "structure": {"cell": {"a": 9.302, "b": 5.327, "c": 8.937, "beta": 102.99}, "sites": [["C", "4e", 0.201, 0.2388, 0.2737], ["C", "4e", 0.2635, 0.5472, 0.1413], ["H", "4e", 0.0431, -0.0239, 0.6786], ["H", "4e", 0.4248, 0.0994, 0.3121], ["O", "4e", 0.134, 0.6256, 0.5195], ["O", "4e", 0.1359, 0.088, 0.3387], ["O", "4e", 0.362, 0.6738, 0.4995], ["N", "4e", 0.1492, 0.0481, 0.6926], ["N", "4e", 0.2527, 0.7347, 0.5465], ["N", "4e", 0.3464, 0.228, 0.2638], ["N", "4e", 0.3848, 0.0816, 0.6818]], "relaxed_in": "r²SCAN+rVV10", "starting_structure": "a measured one from the Crystallography Open Database"}, "values": {"mean_charges_e": {"C": 1.77, "H": 0.56, "O": -0.73, "N": -0.62}, "charges_of_unlike_sites_e": {"C1": 1.98, "C2": 1.56, "H1": 0.58, "H2": 0.53, "O1": -0.45, "O2": -1.27, "O3": -0.47, "N1": -1.32, "N2": 0.36, "N3": -0.8, "N4": -0.71}, "mean_basin_volumes_Å3": {"C": 4.6, "H": 2.3, "O": 16.0, "N": 11.5}}, "ground_state": {"method": "r²SCAN+rVV10", "program": "our DFT code", "energy_above_hull_meV_per_atom": 440, "magnetic_order": "none"}, "run_times": {"this_property": ["Our DFT code, r²SCAN+rVV10 single point with Bader charges (44 atoms, 100 k-points): 26 s on 16 vCPUs (Intel Xeon)."]}}